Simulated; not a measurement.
{"formula": "ScVO3", "space_group": "Pnma", "property": "infrared spectrum", "method": {"name": "r²SCAN+U (U = 1 eV on V), from the harmonic vibrations at Γ and the Born charges, with those charges from Berry phases, and with the electronic permittivity in HSE06", "program": "dft", "known_error": "In our tests of r²SCAN on 200 measured infrared and Raman lines of 41 crystals, half of the frequencies were within 1.6% and nine in ten within 7%, soft ones worst, but no intensity was compared with a measurement; none of those tests was on a magnet."}, "notes": ["In our tests HSE06's electronic permittivity was 5% below the measured one in MnO, and 7 to 25% below PBEsol+U's in four oxides.", "By symmetry, the optical modes are 7Ag + 5B1g + 7B2g + 5B3g, seen in Raman spectra alone; 9B1u + 7B2u + 9B3u, seen in infrared spectra alone; and 8Au, seen in neither.", "Only a few kinds of bond are examined in naming a mode's motion, so it may also stretch others.", "The lines are at their harmonic, transverse frequencies. Stability away from Γ wasn't calculated. Intensities are areas, averaged over directions and for a mole of the formula as it's written. A relative one has the largest as 100, and is null where symmetry forbids the line. Brackets give the direction of the field that is absorbed. Only the main shares of the kinetic energy are given.", "The remaining notes are on the crystal's structure and ground state.", "In our tests on oxides, the gap in r²SCAN with a U missed measured ones by 0.5 eV on average, and was about as often too wide as too narrow.", "r²SCAN+U can choose the wrong magnetic order, or give one to a crystal that really has none."], "caution": "Some of these results are doubtful; see the notes after them.", "values": {"infrared_active_lines": 25, "strongest_line_cm-1": 416, "its_intensity_km_per_mol": 839, "total_intensity_km_per_mol": 5471, "highest_polar_longitudinal_frequency_cm-1": 780, "lines": [{"frequency_cm-1": 111, "symmetry": "Au", "relative_intensity": null, "raman_active": false, "kinetic_energy": "O 51%, V 28%, Sc 21%"}, {"frequency_cm-1": 136, "symmetry": "B2u (∥ b)", "relative_intensity": 14, "raman_active": false, "kinetic_energy": "O 59%, V 29%", "motion": "stretches Sc–O"}, {"frequency_cm-1": 148, "symmetry": "B3g", "relative_intensity": null, "raman_active": true, "kinetic_energy": "O 50%, Sc 50%", "motion": "stretches Sc–O"}, {"frequency_cm-1": 154, "symmetry": "B1g", "relative_intensity": null, "raman_active": true, "kinetic_energy": "O 72%, Sc 28%"}, {"frequency_cm-1": 174, "symmetry": "Ag", "relative_intensity": null, "raman_active": true, "kinetic_energy": "Sc 77%, O 23%", "motion": "stretches Sc–O"}, {"frequency_cm-1": 176, "symmetry": "B3u (∥ a)", "relative_intensity": 7, "raman_active": false, "kinetic_energy": "Sc 55%, V 28%, O 17%"}, {"frequency_cm-1": 181, "symmetry": "B2g", "relative_intensity": null, "raman_active": true, "kinetic_energy": "Sc 84%, O 16%"}, {"frequency_cm-1": 198, "symmetry": "Ag", "relative_intensity": null, "raman_active": true, "kinetic_energy": "O 59%, Sc 41%"}, {"frequency_cm-1": 202, "symmetry": "B1u (∥ c)", "relative_intensity": 3, "raman_active": false, "kinetic_energy": "Sc 52%, V 39%"}, {"frequency_cm-1": 221, "symmetry": "Au", "relative_intensity": null, "raman_active": false, "kinetic_energy": "Sc 53%, V 40%"}, {"frequency_cm-1": 226, "symmetry": "B2u (∥ b)", "relative_intensity": 19, "raman_active": false, "kinetic_energy": "V 54%, Sc 30%, O 16%"}, {"frequency_cm-1": 231, "symmetry": "B1u (∥ c)", "relative_intensity": 61, "raman_active": false, "kinetic_energy": "Sc 54%, O 36%", "motion": "stretches Sc–O"}, {"frequency_cm-1": 246, "symmetry": "B3u (∥ a)", "relative_intensity": 32, "raman_active": false, "kinetic_energy": "Sc 35%, O 34%, V 31%"}, {"frequency_cm-1": 248, "symmetry": "Au", "relative_intensity": null, "raman_active": false, "kinetic_energy": "V 65%, Sc 19%, O 15%"}, {"frequency_cm-1": 270, "symmetry": "B3u (∥ a)", "relative_intensity": 0, "raman_active": false, "kinetic_energy": "V 64%, O 20%, Sc 17%"}, {"frequency_cm-1": 272, "symmetry": "Au", "relative_intensity": null, "raman_active": false, "kinetic_energy": "O 63%, V 34%"}, {"frequency_cm-1": 274, "symmetry": "B1g", "relative_intensity": null, "raman_active": true, "kinetic_energy": "O 54%, Sc 46%", "motion": "stretches Sc–O"}, {"frequency_cm-1": 294, "symmetry": "B2g", "relative_intensity": null, "raman_active": true, "kinetic_energy": "Sc 78%, O 22%", "motion": "stretches Sc–O"}, {"frequency_cm-1": 302, "symmetry": "B1u (∥ c)", "relative_intensity": 7, "raman_active": false, "kinetic_energy": "V 94%"}, {"frequency_cm-1": 316, "symmetry": "B3g", "relative_intensity": null, "raman_active": true, "kinetic_energy": "Sc 50%, O 50%"}, {"frequency_cm-1": 328, "symmetry": "B2u (∥ b)", "relative_intensity": 4, "raman_active": false, "kinetic_energy": "V 75%, O 22%"}, {"frequency_cm-1": 335, "symmetry": "Ag", "relative_intensity": null, "raman_active": true, "kinetic_energy": "O 78%, Sc 22%"}, {"frequency_cm-1": 335, "symmetry": "B1u (∥ c)", "relative_intensity": 35, "raman_active": false, "kinetic_energy": "O 50%, V 43%"}, {"frequency_cm-1": 340, "symmetry": "B3u (∥ a)", "relative_intensity": 1, "raman_active": false, "kinetic_energy": "O 66%, V 23%"}, {"frequency_cm-1": 350, "symmetry": "Ag", "relative_intensity": null, "raman_active": true, "kinetic_energy": "Sc 53%, O 47%", "motion": "stretches Sc–O"}, {"frequency_cm-1": 358, "symmetry": "Au", "relative_intensity": null, "raman_active": false, "kinetic_energy": "V 82%, O 17%"}, {"frequency_cm-1": 360, "symmetry": "B3u (∥ a)", "relative_intensity": 75, "raman_active": false, "kinetic_energy": "O 65%, V 30%"}, {"frequency_cm-1": 365, "symmetry": "B2g", "relative_intensity": null, "raman_active": true, "kinetic_energy": "O 84%, Sc 16%", "motion": "stretches Sc–O"}, {"frequency_cm-1": 382, "symmetry": "B2g", "relative_intensity": null, "raman_active": true, "kinetic_energy": "O 84%, Sc 16%"}, {"frequency_cm-1": 392, "symmetry": "B2u (∥ b)", "relative_intensity": 3, "raman_active": false, "kinetic_energy": "V 60%, Sc 21%, O 19%"}, {"frequency_cm-1": 413, "symmetry": "B1g", "relative_intensity": null, "raman_active": true, "kinetic_energy": "O 89%", "motion": "stretches V–O and Sc–O"}, {"frequency_cm-1": 416, "symmetry": "B2u (∥ b)", "relative_intensity": 100, "raman_active": false, "kinetic_energy": "O 68%, V 29%", "motion": "stretches V–O and Sc–O"}, {"frequency_cm-1": 417, "symmetry": "B1u (∥ c)", "relative_intensity": 6, "raman_active": false, "kinetic_energy": "O 82%"}, {"frequency_cm-1": 432, "symmetry": "Au", "relative_intensity": null, "raman_active": false, "kinetic_energy": "O 67%, V 29%", "motion": "stretches V–O and Sc–O"}, {"frequency_cm-1": 441, "symmetry": "B3u (∥ a)", "relative_intensity": 2, "raman_active": false, "kinetic_energy": "V 45%, Sc 40%"}, {"frequency_cm-1": 443, "symmetry": "B3g", "relative_intensity": null, "raman_active": true, "kinetic_energy": "O 100%", "motion": "stretches V–O"}, {"frequency_cm-1": 445, "symmetry": "B1u (∥ c)", "relative_intensity": 45, "raman_active": false, "kinetic_energy": "V 43%, Sc 34%, O 23%"}, {"frequency_cm-1": 451, "symmetry": "Au", "relative_intensity": null, "raman_active": false, "kinetic_energy": "O 86%", "motion": "stretches V–O"}, {"frequency_cm-1": 471, "symmetry": "B2u (∥ b)", "relative_intensity": 15, "raman_active": false, "kinetic_energy": "O 95%", "motion": "stretches V–O"}, {"frequency_cm-1": 480, "symmetry": "B3g", "relative_intensity": null, "raman_active": true, "kinetic_energy": "O 100%", "motion": "stretches Sc–O"}, {"frequency_cm-1": 489, "symmetry": "Ag", "relative_intensity": null, "raman_active": true, "kinetic_energy": "O 94%", "motion": "stretches Sc–O"}, {"frequency_cm-1": 495, "symmetry": "Ag", "relative_intensity": null, "raman_active": true, "kinetic_energy": "O 99%"}, {"frequency_cm-1": 496, "symmetry": "B1u (∥ c)", "relative_intensity": 46, "raman_active": false, "kinetic_energy": "O 74%, V 23%", "motion": "stretches V–O"}, {"frequency_cm-1": 503, "symmetry": "B3u (∥ a)", "relative_intensity": 86, "raman_active": false, "kinetic_energy": "O 80%, V 15%", "motion": "stretches Sc–O and V–O"}, {"frequency_cm-1": 505, "symmetry": "B2g", "relative_intensity": null, "raman_active": true, "kinetic_energy": "O 96%", "motion": "stretches Sc–O"}, {"frequency_cm-1": 530, "symmetry": "B2u (∥ b)", "relative_intensity": 0, "raman_active": false, "kinetic_energy": "O 87%", "motion": "stretches V–O"}, {"frequency_cm-1": 543, "symmetry": "B1g", "relative_intensity": null, "raman_active": true, "kinetic_energy": "O 100%", "motion": "stretches V–O"}, {"frequency_cm-1": 550, "symmetry": "B3u (∥ a)", "relative_intensity": 35, "raman_active": false, "kinetic_energy": "O 93%", "motion": "stretches V–O"}, {"frequency_cm-1": 573, "symmetry": "Ag", "relative_intensity": null, "raman_active": true, "kinetic_energy": "O 99%", "motion": "stretches V–O"}, {"frequency_cm-1": 580, "symmetry": "B3u (∥ a)", "relative_intensity": 16, "raman_active": false, "kinetic_energy": "O 78%, V 22%", "motion": "stretches Sc–O and V–O"}, {"frequency_cm-1": 581, "symmetry": "B1u (∥ c)", "relative_intensity": 0, "raman_active": false, "kinetic_energy": "O 96%", "motion": "stretches Sc–O"}, {"frequency_cm-1": 593, "symmetry": "Au", "relative_intensity": null, "raman_active": false, "kinetic_energy": "O 93%", "motion": "stretches V–O"}, {"frequency_cm-1": 597, "symmetry": "B2g", "relative_intensity": null, "raman_active": true, "kinetic_energy": "O 98%", "motion": "stretches Sc–O"}, {"frequency_cm-1": 616, "symmetry": "B1g", "relative_intensity": null, "raman_active": true, "kinetic_energy": "O 85%, Sc 15%", "motion": "stretches V–O"}, {"frequency_cm-1": 619, "symmetry": "B1u (∥ c)", "relative_intensity": 40, "raman_active": false, "kinetic_energy": "O 94%", "motion": "stretches V–O"}, {"frequency_cm-1": 676, "symmetry": "B3g", "relative_intensity": null, "raman_active": true, "kinetic_energy": "O 100%", "motion": "stretches V–O"}, {"frequency_cm-1": 685, "symmetry": "B2g", "relative_intensity": null, "raman_active": true, "kinetic_energy": "O 100%", "motion": "stretches V–O"}]}, "structure": {"cell": {"a": 5.336, "b": 7.692, "c": 5.035}, "sites": [["Sc", "4c", 0.0662, 0.25, 0.4787], ["V", "4a", 0, 0, 0], ["O", "4c", 0.43, 0.25, 0.6444], ["O", "8d", 0.1946, 0.5746, 0.6868]], "relaxed_in": "r²SCAN+U (U = 1 eV on V)", "starting_structure": "a calculated one from the Materials Project"}, "ground_state": {"method": "r²SCAN+U", "program": "dft", "energy_above_hull_meV_per_atom": 35, "magnetic_order": "antiferromagnetic"}, "notes_on_the_results": {"notes": ["The second strongest line, at 503 cm⁻¹, is 86% as strong as the strongest, so a small error could make them change places.", "The Born charges, as means over directions and each element's atoms, are 3.95 for Sc, 3.57 for V and −2.51 for O. A line's dipole needn't follow from the mean Born charges, since their principal values run from 2.61 to 4.60 for V and from −3.47 to −1.71 for O."]}, "run_times": {"this_property": ["r²SCAN+U finite-difference Γ-point phonons with their ground state (20 atoms, 96 k-points, spin-polarised): 27 min on 16 vCPUs (AMD EPYC).", "r²SCAN+U single point with Berry-phase polarisation, 18 runs (20 atoms, 280 k-points, spin-polarised): 2.4 to 4.9 min each on 16 vCPUs, summing to 73 min.", "HSE06 single point (20 atoms, 36 k-points, spin-polarised): 7.0 min on 16 vCPUs (AMD EPYC).", "HSE06 DFPT permittivity and Born charges with their ground state (20 atoms, 36 k-points, 144-point k-mesh for the field's response in a reduced basis, 18-point k-mesh for the exact exchange in that response, spin-polarised): 69 min on 32 vCPUs (AMD EPYC).", "Together these used 66 vCPU-hours."]}}